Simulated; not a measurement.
{"formula": "Ni3Sn2Se2", "space_group": "R-3m", "property": "Bader charges", "method": {"name": "r²SCAN, with Bader's analysis of the density", "program": "our DFT code", "known_error": "In our tests on over 100 crystals, our DFT code's and VASP's mean charges of an element differed by 0.01 e in the median, and by about 0.3 e at most, in perchlorates, where our DFT code's match a calculation with all the electrons."}, "notes": ["A Bader charge is not an oxidation state: in a salt it's usually smaller, and in an alloy it also counts how the atoms share the space.", "Our own script averages the atoms' charges, and gives any maximum of the density on a bond between two like atoms of a non-metal or metalloid to those atoms.", "Electrons between the atoms, as in an electride, count as an atom's unless the density has a maximum there.", "The values leave out spin–orbit coupling."], "structure": {"cell": {"a": 5.536, "c": 13.756}, "sites": [["Ni", "9d", 0.5, 0, 0.5], ["Sn", "3a", 0, 0, 0], ["Sn", "3b", 0, 0, 0.5], ["Se", "6c", 0, 0, 0.2848]], "relaxed_in": "r²SCAN", "starting_structure": "a calculated one from the Open Quantum Materials Database"}, "values": {"mean_charges_e": {"Ni": 0.02, "Sn": 0.59, "Se": -0.62}, "mean_basin_volumes_Å3": {"Ni": 12.6, "Sn": 20.5, "Se": 21.4}}, "ground_state": {"method": "r²SCAN", "program": "our DFT code", "energy_above_hull_meV_per_atom": 67, "magnetic_order": "none"}, "run_times": {"this_property": ["Our DFT code, r²SCAN single point with Bader charges (7 atoms, 9×9×9 k-mesh): 22 s on 4 vCPUs (AMD EPYC)."]}}